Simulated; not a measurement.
{"formula": "U(BH4)3", "space_group": "Fm-3c", "property": "magnetic ordering temperature, exchange couplings and magnons", "method": {"name": "r²SCAN fit to collinear orders' energies, with a classical Monte Carlo", "program": "The DFT code and UppASD 6.0.2", "known_error": "Our tests had too few crystals with such spins to give its error."}, "notes": ["The couplings are from the energies of collinear orders, with the relaxed crystal held. 8 runs were made, in cells of up to 64 atoms. The k-meshes have 15 to 27 points.", "The Curie–Weiss temperature is much rougher than an ordering temperature, and can have the wrong sign where couplings compete.", "With the same couplings, quantum spins S would have mean-field and Curie–Weiss temperatures (S + 1)/S times as large as these classical ones.", "The remaining notes are on the crystal's structure and ground state.", "A partly filled 5f shell has several states in r²SCAN, and a calculation can end in one that is up to 0.1 eV per atom above the lowest, with another gap and another ranking of the magnetic orders.", "The ground state's moments on uranium are the spins alone, without the orbital moments that spin–orbit coupling brings. The real moments on uranium, and their order, may be quite different, or they may vanish.", "r²SCAN puts the filled 5f levels of uranium too high and the empty ones too low, so the real gap may be much wider than r²SCAN's.", "With spin–orbit coupling a gap in r²SCAN is usually too narrow, so it needn't be nearer the real one than the gap without.", "r²SCAN can choose the wrong magnetic order, or give one to a crystal that really has none."], "caution": "Some of these results are doubtful; see the notes after them.", "structure": {"cell": {"a": 11.362}, "sites": [["U", "8b", 0, 0, 0], ["B", "24c", 0.25, 0, 0], ["H", "96i", 0, 0.0898, 0.1897]], "relaxed_in": "r²SCAN", "starting_structure": "a calculated one from the Alexandria database"}, "values": {"curie_temperature_K": null}, "ground_state": {"method": "r²SCAN", "program": "dft", "energy_above_hull_meV_per_atom": 0, "magnetic_order": "ferromagnetic"}, "notes_on_the_results": {"notes": ["Because of the f moments of U, none of the figures below is given as a value.", "They are fitted to E = −Σ J e·e over pairs of unit vectors, so a positive J favours parallel spins. There are 2 couplings, out to 8.0 Å, which take in those of longer bonds. The fit misses the energies by 0.09 meV per spin, where those energies span 13 meV per spin. The spins are U 3.0 μB, by the orders' net moments. Spin–orbit coupling is left out, and the functional describes the f moments of U badly, so what follows may be far from the truth.", "The chief couplings in meV, each with the first atom's number of such neighbours: U–U +2.20 (6 at 5.68 Å), +0.03 (12 at 8.03 Å).", "All of one atom's couplings add up to: U +13.5 meV.", "In the model this order is stable against every small turn, so no spiral, canting or other order lies lower.", "In a classical Monte Carlo (UppASD) it orders at 38 K, against 52 K in mean field. The Curie–Weiss temperature is +52 K for these classical spins.", "Magnons, by UppASD's linear spin-wave theory without anisotropy: their band is 18 meV wide, and the stiffness D of ħω = Dq² is 50 meV Å². That is an exchange stiffness A of 0.33 pJ/m.", "The remaining notes are on the crystal's structure and ground state.", "The crystal's relaxation began in space group R-3c with 32 atoms in the primitive cell, and ended within 0.03 Å of the higher symmetry of space group Fm-3c."]}, "run_times": {"this_property": ["r²SCAN single point, 2 runs (32 atoms, 3×3×3 k-mesh, spin-polarised): 35 to 36 s each on 4 vCPUs (Intel Xeon).", "r²SCAN single point, 6 runs (64 atoms, spin-polarised): from 18 s (15 k-points) to 36 s (18 k-points) on 16 vCPUs (Intel Xeon), summing to 2.8 min.", "UppASD, classical Heisenberg Monte Carlo temperature scan with the model's ground state and spin waves (2 spins and 18 couplings per cell, supercells of some thousands of spins): 16 s on 16 vCPUs (AMD EPYC).", "Together these used 54 vCPU-minutes."]}}